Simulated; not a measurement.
{"formula": "KTiS2", "space_group": "R-3m", "property": "optical response and colour of a metal", "method": {"name": "r²SCAN", "program": "dft", "known_error": "In our tests on 21 metals, its reflectance near 633 nm missed the measured one by 4 percentage points in the median, but by 19 to 28 in copper, TiN and AuAl₂, and in an earlier test by 38 in VN."}, "notes": ["The spectrum is that of independent particles, without local fields or spin–orbit coupling. The free electrons' damping isn't calculated, but taken as 0.1 eV. The transitions between bands are smeared by 0.1 eV, and their lifetimes, which would smooth peaks and dips, are left out.", "A reflectance is a flat surface's at normal incidence, and the colour is that of its mirror reflection in daylight. They and ε are means over polarisations. The film is free-standing and has that mean ε, and the sunlight is AM1.5G. The sphere is far smaller than the wavelength, and a value for a range is a mean over photon energy.", "These are the figures of the magnetic order that is given, and can change much with that order. The plasma energy and colour can be far off if the moments are false.", "The lowest plasmon is taken as the first energy at which ε₁ rises through zero with an ε₂ under 2, or under 5 if that zero is sharp. The strongest peak of energy loss can lie far higher.", "The remaining notes are on the crystal's structure and ground state.", "Without a U, r²SCAN can turn an insulating sulfide or selenide with moments into a metal, as r²SCAN did GaV₄S₈ in our tests, though most such metals had no gap in HSE06 either.", "r²SCAN can give a metal moments that are too large, or that the real one lacks, and can choose the wrong order."], "caution": "The crystal's structure or ground state is in some doubt; see the notes after the results.", "structure": {"cell": {"a": 3.655, "c": 21.752}, "sites": [["K", "3a", 0, 0, 0], ["Ti", "3b", 0, 0, 0.5], ["S", "6c", 0, 0, 0.2296]], "relaxed_in": "r²SCAN", "starting_structure": "a calculated one from the Materials Project"}, "values": {"unscreened_plasma_energy_of_free_electrons_eV": 1.49, "least_unscreened_plasma_energy_over_polarisations_eV": 0.02, "polarisation_of_plasmon_and_onset": "across c", "lowest_plasmon_eV": 1.35, "interband_onset_eV": null, "width_of_clear_window_above_plasmon_eV": 0.82, "reflectance_percent": {"450 nm": 24, "550 nm": 19, "633 nm": 17, "650 nm": 16}, "permittivity_at_633_nm": {"ε1": 5.7, "ε2": 0.41}, "interband_ε2": {"0.5 eV": 18, "0.75 eV": 8.7, "1 eV": 3.8, "1.25 eV": 0.85, "1.5 eV": 0.19, "2 eV": 0.47, "3 eV": 3.1, "5 eV": 7.5}, "colour_CIELAB": {"L*": 51, "a*": -1, "b*": -8, "C*": 8}, "sunlight_absorbed_by_an_opaque_piece_percent": 74, "daylight_through_a_10_nm_film_percent": 84, "width_of_hyperbolic_range_eV": 0.44, "absorption_of_a_small_sphere_in_water_um2_per_um3": {"400 to 700 nm": 3.3, "700 to 1350 nm": 11}, "mean_interband_ε2_from_800_to_2500_nm": 4.9}, "ground_state": {"method": "r²SCAN", "program": "dft", "energy_above_hull_meV_per_atom": 34, "magnetic_order": "antiferromagnetic", "kind_of_order_is_decided_in_this_method": false}, "notes_on_the_results": {"notes": ["The free electrons' plasma energy is 1.49 eV (1.8 across c and 0.0 along c). The plasmon is given for light polarised across c, where the crystal conducts best. That polarisation's ε₁ first rises through zero at 0.21 eV, but with an ε₂ of 57 that is too damped to count as a plasmon. The lowest zero that is sharp, or has little loss, is the plasmon at 1.35 eV. By axis, the lowest plasmons are: 1.35 eV (a zero at 0.21 eV is too damped) across c and none under 8 eV along c.", "Up to 8 eV, the mean ε₂ of the transitions between bands has local peaks of 5.7 at 3.3 eV and 9.3 at 4.7 eV. For light polarised across c, the ε₂ of the transitions between bands is already over 1 at 0.3 eV, the lowest energy that is looked at, so no onset is given. But it falls under 1 higher up. Counting only energies below 5 eV, it stays there longest from 1.26 eV, and that stretch ends at 2.16 eV. It stays under 1 from the plasmon up to 2.16 eV, which is a clear window of 0.82 eV.", "At 633 nm, depending on the polarisation, it reflects 15% across c and 19% along c, a contrast of 4 points.", "Between 0.5 and 5 eV, a small sphere of it in water absorbs with its most prominent peak at 1.15 eV, where its cross-section for each volume is 45 μm² per μm³ and ε is −3.2 + 1.8i for the polarisation that absorbs most. The sphere's plasmon needs ε₁ near −3.5 and a small ε₂.", "From 0.81 eV to 1.25 eV the crystal is hyperbolic: ε₁ is negative for one polarisation and positive for another, and in both larger in size than ε₂. The loss matters least at 1.14 eV, where ε is −3.4 + 1.9i across c and 4.2 + 2.3i along c. Its lower end is set by the negative ε₁, and just beyond it ε is −11 + 11i across c. Its upper end is set by the negative ε₁, and just beyond it ε is −1.1 + 1.2i across c.", "The remaining notes are on the crystal's structure and ground state.", "The magnetic order is undecided, since the lowest states are too close to rank with confidence.", "The Ti ions lie on a symmetry axis and, by a rough count from the net moment, may have their d level partly filled, and no run started from a Jahn–Teller distortion that alternates from ion to ion. So r²SCAN could have missed a gap that needs such a distortion, or an order of the orbitals or charges."]}, "run_times": {"this_property": ["r²SCAN single point with independent-particle optics (8 atoms, 1,600 k-points, 59 empty bands, spin-polarised): 12 min on 16 vCPUs (AMD EPYC)."]}}